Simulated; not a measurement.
{"formula": "LiMg2Tl", "space_group": "Fm-3m", "property": "orbital make-up of the electronic states", "method": {"name": "r²SCAN, with Löwdin's projections of the states", "program": "our DFT code", "known_error": "In our tests on 61 crystals, our DFT code and VASP agreed within 0.05 eV on a centre and 1 point on a share nine times in ten, but another choice of orbitals often changes a share by 10 to 60% of itself, and typically moves a centre by 0.1 eV, or by 0.3 for an early metal's d and 0.7 for a metal's p."}, "notes": ["Our DFT code projects the states on free atoms' orbitals, made orthogonal by Löwdin's method, and our own script averages over energy, so counts and shares are approximate.", "A shell's centre is the mean energy of the middle 80% of its filled states, over all its element's atoms, and its marks are the means around their 10% and 90% points. Its count includes its share of the bonds, so a formally empty shell has one too.", "Energies are from the Fermi level, and states are counted down to −17 eV. A shell may have gaps between its marks, so its centre is a mean and needn't be a level. Weight in a distant band can pull a mark far out, and the centre too.", "Densities of states are of both spins, and are converged to about 5%, except beside narrow peaks and in dips. Those at the Fermi level are averaged over about 0.1 eV, so beside a steep edge they take in its tail.", "These states are calculated without spin–orbit coupling, which would split Tl 6p.", "The remaining notes are on the crystal's structure and ground state.", "A real form can lie above another if it is made at high pressure or temperature. DFT can also misrank two forms, as r²SCAN puts rutile above anatase, and hcp Co above bcc."], "caution": "Some of these results are doubtful; see the notes after them.", "structure": {"cell": {"a": 6.909}, "sites": [["Li", "4a", 0, 0, 0], ["Mg", "8c", 0.25, 0.25, 0.25], ["Tl", "4b", 0.5, 0.5, 0.5]], "relaxed_in": "r²SCAN", "starting_structure": "a measured one from the Crystallography Open Database"}, "values": {"filled_shells": {"Tl 6s": {"electrons_per_atom": 1.7, "centre_eV": -7.5, "lower_mark_eV": -8.8, "upper_mark_eV": -3.2}, "Tl 6p": {"electrons_per_atom": 4.0, "centre_eV": -2.64, "lower_mark_eV": -4.6, "upper_mark_eV": -0.8}}, "states_at_the_fermi_level_per_eV_per_atom": 0.23, "mean_states_per_eV_per_atom_in_ranges_from_the_fermi_level": {"−1.5 to 0 eV": 0.23, "−0.3 to 0 eV": 0.19, "0 to 0.3 eV": 0.25, "0 to 1.5 eV": 0.38}, "shares_at_the_fermi_level_percent": {"Tl 6p": 36, "Tl 6s": 5, "the rest": 59}, "states_at_the_fermi_level_per_eV_per_atom_of_its_element": {"Tl 6s": 0.049, "Tl 6p": 0.33}}, "ground_state": {"method": "r²SCAN", "program": "our DFT code", "energy_above_hull_meV_per_atom": 13, "magnetic_order": "none"}, "notes_on_the_results": {"notes": ["Within 1.5 eV of the Fermi level the density of states, per eV and atom and averaged over about 0.1 eV, is highest (0.51) at +0.90 eV. Within 1.5 eV of the Fermi level it is lowest (0.16) at −0.35 eV.", "The rest of the states lies in shells that aren't named, such as most elements' outer s, or in no orbital, as between the atoms. At the Fermi level it is so large that the named shells are a poor description. Most metals' empty p shells aren't projected on, so their neighbours' counts and shares take in part of that weight.", "The remaining notes are on the crystal's structure and ground state.", "Another structure of this formula, one from Alexandria in space group Cmcm, lies 7 meV per atom below the crystal."]}, "run_times": {"this_property": ["Our DFT code, r²SCAN single point with density of states (4 atoms, 9×9×9 k-mesh, 17×17×17 k-mesh for the density of states): 7 s on 4 vCPUs (AMD EPYC)."]}}